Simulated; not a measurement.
{"formula": "CaIn2O4", "space_group": "Fd-3m", "property": "point defect", "of": {"defect": "interstitial O"}, "method": {"name": "HSE06 supercell at one k-point, with the atoms held where r²SCAN left them after a search in PBEsol, and corrected for its size", "program": "VASP 6.6.1, with our DFT code for the band gap and the permittivities, and pydefect 0.10.1 for the correction", "known_error": "This sort of defect wasn't checked systematically, but donors' levels deeper than 0.1 eV were 0.3 eV from measured ones on average, and anion vacancies' 0.5 eV."}, "notes": ["Each charge's spin was chosen at a k-point that splits degenerate levels, and in PBEsol unless another came close there, so a higher one may be the true one. Only its likeliest places were calculated, so a lower one may have been missed. Only the nearest neighbours are listed, so longer bonds may be left out.", "The remaining notes are on the crystal's structure and ground state.", "The gap in r²SCAN is typically 20 to 30% too narrow, by our tests."], "caution": "Some of these results are doubtful; see the notes after them.", "structure": {"origin_choice": 2, "cell": {"a": 9.28}, "sites": [["Ca", "8a", 0.125, 0.125, 0.125], ["In", "16d", 0.5, 0.5, 0.5], ["O", "32e", 0.264, 0.264, 0.264]], "relaxed_in": "r²SCAN", "starting_structure": "a calculated one from the Materials Project"}, "values": {"host_band_gap_eV": 3.56, "stable_charges": [1, 0, -2], "further_charges_may_be_stable": true, "transition_levels": [{"charges": "+1/0", "above_valence_band_eV": 0.86, "below_conduction_band_eV": 2.7}, {"charges": "0/-2", "above_valence_band_eV": 3.01, "below_conduction_band_eV": 0.55}]}, "ground_state": {"method": "r²SCAN", "program": "our DFT code", "energy_above_hull_meV_per_atom": 16, "magnetic_order": "none"}, "notes_on_the_results": {"notes": ["Charges from +2 to −2 were calculated, in a supercell of 84 atoms whose images lie 11.4 Å apart. There, at one mean-value k-point, away from Γ, VASP relaxed 18 defect structures with PBEsol, and then, with r²SCAN, the best at each charge that the defect held. A relaxation stops, often at its first step in the second functional, once it is predicted to gain under 4 meV more in the first or 8 meV in the second, and that gain is counted. One that runs out of steps may have up to 50 meV left. The size correction (after Kumagai and Oba) uses a static permittivity of 9.3.", "VASP then ran HSE06 on five of the defect's structures and on the perfect cell, with the atoms held. Those are the states that were stable in r²SCAN or might become so, and the hybrid hasn't tested any other charge. The valence-band top is the perfect cell's highest level, moved by r²SCAN's step from its k-point to the true top, and the gap of 3.6 eV is HSE06's by our DFT code.", "As the Fermi level rises through the gap, the defect's charge goes from +1 to 0, then −2. (+1/0) lies 0.86 eV above the valence-band top and 2.70 eV below the conduction-band bottom. (0/−2) lies 3.01 eV above the valence-band top and 0.55 eV below the conduction-band bottom. It takes more than one electron at once, but there the charge −1 lies 0.10 eV higher, so near that a negative U isn't shown.", "Counting from the valence-band top, the study from r²SCAN's energies, in the same gap, has (+2/+1) at 0.14 eV; (+1/0) at 0.89 eV; (0/−1) at 2.82 eV; (−1/−2) at 2.94 eV.", "At a charge of −2, it has 2 In at 2.01 to 2.35 Å and 2 Ca at 2.27 Å, and 2 O atoms have moved 1.0 to 1.3 Å away from it. At a charge of 0, it has 1 O at 1.53 Å, and one O atom has moved 0.8 Å away from it. At a charge of +1, with one unpaired electron and 88% of the atoms' spin on two O, it has 1 O at 1.39 Å, and one O atom has moved 0.8 Å off its site.", "At a charge of +2, HSE06 leaves a force of 2.4 eV/Å, net of any in the perfect cell, on an atom of a localised state that misses being stable by 0.14 eV, so that state might gain up to some tenths of an eV by relaxing.", "HSE06 often makes so wide a gap too narrow, by a few tenths of an eV or, in the widest, by over 2 eV, so levels may lie further from one edge or both than is given, and one just inside the true gap may be missed.", "The remaining notes are on the crystal's structure and ground state.", "The crystal lies 16 meV per atom above another structure of this formula, one built by analogy with a form of SrIn₂O₄, in space group Pnma."]}, "run_times": {"this_property": ["Our DFT code, r²SCAN single point (14 atoms, 4×4×4 k-mesh): 6 s on 4 vCPUs (Intel Xeon).", "Our DFT code, HSE06 single point with band energies (14 atoms, 4×4×4 k-mesh, bands at 1 k-point): 21 s on 16 vCPUs (Intel Xeon).", "Our DFT code, r²SCAN single point with band energies (14 atoms, 5×5×5 k-mesh, bands at 4 k-points): 4 s on 4 vCPUs (Intel Xeon 6975P-C).", "Our DFT code, r²SCAN DFPT Γ-point phonons, permittivity and Born charges with their ground state (14 atoms, 4×4×4 k-mesh, further k-points of its own for the field's response): 55 s on 4 vCPUs (Intel Xeon 6975P-C).", "pydefect, finite-size charge corrections, 21 runs: 2 to 4 s each on 4 vCPUs (AMD EPYC), summing to 56 s.", "Its runs, timed or not, include those on the perfect crystal, and the semilocal search for the defect's structures."]}}